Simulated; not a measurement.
{"material": "amorphous Hf₀.₆Nb₀.₄O₂.₂ on monolayer MoS₂", "family": "amorphous insulators on monolayer channels", "design": {"channel": "MoS2", "host": "Hf", "guest": "Nb", "share": 0.4, "nitrogen": 0}, "what": "one periodic stack of amorphous Hf₀.₆Nb₀.₄O₂.₂ and monolayer MoS₂, with two interfaces", "formula": "Hf21Mo12Nb14H8O81S24", "method": "A stack is periodic, with one perfect trigonal prismatic sheet of 12 formula units between the two faces of a film of the insulator. The film was melted and quenched alone by the learned potential PET-MAD, with every mass set to 25 u, and four hydrogens on each face, which extra anions balance (two H₂O in an oxide). Restraints kept it within 21 Å, the anions apart, and each hydrogen on an anion near its face. That potential, with D3's dispersion, laid the sheet on the film and set the stack's height. Then r²SCAN+rVV10 relaxed its atoms for up to about eight steps at Γ, and r²SCAN at one other k-point lined up the sheet and the film's middle by the potentials at their atoms. The insulator's edges are medians over 6 cells of the glass alone, which PET-MAD quenched and r²SCAN relaxed. They are from PBE0 with 1/ε∞ of exact exchange, in one snapshot of PET-MAD's zero-point and 300 K vibrations. The sheet is cut from the 2H crystal, as r²SCAN+rVV10 relaxes that. Its edges are the free sheet's in HSE06, each moved as spin–orbit coupling moves r²SCAN's. The code is our DFT code, but for the crystal, the spin–orbit shifts and the glass's ε∞, which are VASP's.", "check_against_measurements": {"summary": "This method failed its check, against 20 barriers for holes by photoemission on MoS₂ and WS₂ of one or more layers. A change of insulator was 1.31 eV off (root mean square), where 0.5 was allowed and predicting no change gives 1.28. The values were 1.0 eV off, and the worst, one each of TiO₂ and ZnO, 2.5 eV. Three changes of channel on silica were 0.95 eV off, against 0.57. Six conduction edges by internal photoemission were from 0.4 eV too low to 1.4 eV too high. These figures are from before hydrogen was tethered to the anions in the melt. The channel's gap, which the barrier for electrons subtracts, is unchecked, as are the density, the permittivity and the bonds.", "properties": {}}, "caveats": ["The barriers rest on the dipoles of the film's faces, which the potential and the assumed amount of hydrogen set, and the standard errors leave that out. The potential feels no long-range field, and nothing keeps a film unpolarised. So a stack's barriers are for the film's middle, between faces whose own can differ by 2 eV. An insulator that is grown on a sheet may meet it quite differently, and its screening of the sheet's gap isn't included.", "A stack has a gap if r²SCAN gives it over 0.3 eV at its one k-point. The others are averaged in, and the mean is unsound if they are the majority.", "By our own rule, a cell is partly crystallised if its cations' strongest Bragg peak is over half a perfect crystal's. Glassy ones have 0.15 to 0.4 of it, and some lie between.", "The hybrid's gaps of these glasses can miss those of real films by about 2 eV either way. Silica's is 9.9 eV against a measured 8.9 (Afanas'ev and Stesmans, 2000).", "The quick quench leaves defects in some films, such as molecules of water, or silicon with under four anions."], "against_photoemission": "This very pair wasn't compared. In the check's Hf₀.₆₄Al₀.₃₆O₁.₈₂ on multilayer MoS₂, the barrier for holes is 0.34 eV below one group's measured value. In the check's HfO₂ on multilayer MoS₂, the barrier for holes is 0.19 eV above the median of 2 series of measurements (whose values span 0.2 eV). This design may miss by another amount.", "this_stack": {"electron_barrier_ev": 1.12, "hole_barrier_ev": 2.314, "r2scan_gap_at_one_k_point_ev": 1.847}, "mean_of_all_stacks": {"electron_barrier_ev": 1.162, "hole_barrier_ev": 2.266, "percent_with_a_gap": 100.0}, "partly_crystallised": false, "strongest_bragg_peak_of_the_cations": 0.414, "closest_pair_across_without_hydrogen": {"atoms": "S–O", "angstrom": 2.89}, "hydrogens_on_no_anion": 0, "oxygens_with_two_or_more_hydrogens": 0, "quench_ps": 14.1, "structure_from_learned_potential": {"lattice_angstrom": [[11.0, 0.0, 0.0], [-5.5, 9.526, 0.0], [0.0, 0.0, 25.185]], "sites_fractional": [["Mo", 0.1819, 0.6913, 0.0635], ["S", 0.8499, 0.3598, 0.002], ["S", 0.8494, 0.3581, 0.1256], ["Mo", 0.3485, 0.0242, 0.0634], ["S", 0.0148, 0.6915, 0.0024], ["S", 0.0165, 0.6914, 0.1259], ["Mo", 0.1826, 0.1918, 0.0637], ["S", 0.8485, 0.8593, 0.0048], ["S", 0.8487, 0.8591, 0.126], ["Mo", 0.3484, 0.5242, 0.0636], ["S", 0.0162, 0.1923, 0.0021], ["S", 0.017, 0.1933, 0.1258], ["Mo", 0.5151, 0.8579, 0.0636], ["S", 0.1824, 0.525, 0.0019], ["S", 0.1825, 0.5255, 0.1253], ["Mo", 0.5156, 0.3583, 0.064], ["S", 0.1813, 0.0242, 0.0021], ["S", 0.1839, 0.0262, 0.1254], ["Mo", 0.6806, 0.6896, 0.0647], ["S", 0.3493, 0.3581, 0.0021], ["S", 0.3486, 0.3583, 0.1255], ["Mo", 0.8498, 0.0277, 0.0643], ["S", 0.5158, 0.6907, 0.0022], ["S", 0.5138, 0.6911, 0.1257], ["Mo", 0.6829, 0.1926, 0.0633], ["S", 0.3484, 0.8575, 0.0016], ["S", 0.3484, 0.8579, 0.1252], ["Mo", 0.849, 0.5251, 0.0643], ["S", 0.5153, 0.1922, 0.0018], ["S", 0.5154, 0.191, 0.1252], ["Mo", 0.0169, 0.8582, 0.0647], ["S", 0.6826, 0.5249, 0.0027], ["S", 0.6816, 0.524, 0.1262], ["Mo", 0.0163, 0.3589, 0.0637], ["S", 0.6827, 0.0253, 0.0018], ["S", 0.6828, 0.0271, 0.1246], ["O", 0.4399, 0.2019, 0.6315], ["O", 0.9081, 0.5337, 0.6437], ["O", 0.5658, 0.4598, 0.507], ["Nb", 0.9943, 0.2111, 0.3466], ["O", 0.3396, 0.6437, 0.5802], ["O", 0.9436, 0.3635, 0.354], ["O", 0.3471, 0.3364, 0.4334], ["Hf", 0.2179, 0.9818, 0.3045], ["O", 0.4642, 0.2052, 0.8399], ["O", 0.4664, 0.7629, 0.7856], ["O", 0.0209, 0.768, 0.4595], ["Nb", 0.9373, 0.7356, 0.394], ["O", 0.5978, 0.1303, 0.6867], ["O", 0.3578, 0.0296, 0.5601], ["O", 0.9062, 0.3578, 0.5743], ["O", 0.2962, 0.2327, 0.5554], ["Hf", 0.4702, 0.0181, 0.6249], ["Hf", 0.7654, 0.3093, 0.6399], ["O", 0.8126, 0.0831, 0.3746], ["Nb", 0.3673, 0.3546, 0.3612], ["O", 0.0969, 0.8217, 0.3529], ["O", 0.968, 0.0902, 0.7483], ["O", 0.8323, 0.6752, 0.721], ["O", 0.7183, 0.8926, 0.7343], ["Hf", 0.2026, 0.8974, 0.5067], ["O", 0.8677, 0.7934, 0.8923], ["O", 0.7937, 0.8062, 0.6497], ["O", 0.1011, 0.972, 0.2459], ["O", 0.9112, 0.2609, 0.6716], ["O", 0.7, 0.6141, 0.4253], ["Nb", 0.8858, 0.8847, 0.7171], ["O", 0.8205, 0.0314, 0.5942], ["Hf", 0.8459, 0.9969, 0.439], ["Hf", 0.4999, 0.6958, 0.6254], ["O", 0.206, 0.0513, 0.4692], ["Nb", 0.9899, 0.2668, 0.7352], ["O", 0.7852, 0.4816, 0.2729], ["O", 0.7951, 0.6911, 0.3222], ["O", 0.9863, 0.1346, 0.2857], ["O", 0.529, 0.2128, 0.4795], ["Nb", 0.5527, 0.911, 0.7403], ["O", 0.6198, 0.8386, 0.314], ["O", 0.6337, 0.8078, 0.4222], ["Hf", 0.8312, 0.1655, 0.5412], ["O", 0.0196, 0.873, 0.7759], ["O", 0.6833, 0.4126, 0.5931], ["O", 0.1837, 0.403, 0.7405], ["Hf", 0.736, 0.3426, 0.3316], ["O", 0.3156, 0.3283, 0.8366], ["Hf", 0.9314, 0.5554, 0.5584], ["O", 0.3599, 0.944, 0.2795], ["O", 0.9676, 0.0906, 0.5117], ["Hf", 0.8693, 0.8907, 0.5682], ["O", 0.2056, 0.3574, 0.3445], ["Nb", 0.2322, 0.0994, 0.6184], ["O", 0.3663, 0.6003, 0.6901], ["Hf", 0.501, 0.2766, 0.5522], ["O", 0.9265, 0.2754, 0.4696], ["O", 0.4934, 0.5542, 0.3455], ["O", 0.8765, 0.8699, 0.388], ["O", 0.5332, 0.881, 0.6529], ["Hf", 0.8713, 0.5225, 0.7566], ["O", 0.0864, 0.9606, 0.5711], ["O", 0.6025, 0.5604, 0.8769], ["Nb", 0.5177, 0.44, 0.8199], ["O", 0.5925, 0.0629, 0.783], ["O", 0.8606, 0.6875, 0.5766], ["Hf", 0.5498, 0.9759, 0.2933], ["O", 0.3099, 0.1777, 0.3297], ["O", 0.2013, 0.5844, 0.8302], ["O", 0.5142, 0.0051, 0.3762], ["Nb", 0.2846, 0.1447, 0.8192], ["Hf", 0.5599, 0.221, 0.7537], ["O", 0.0615, 0.9592, 0.68], ["Hf", 0.6543, 0.4127, 0.4404], ["O", 0.86, 0.5284, 0.3873], ["O", 0.536, 0.5275, 0.6509], ["Hf", 0.6106, 0.6666, 0.4869], ["O", 0.3434, 0.8349, 0.7237], ["O", 0.1473, 0.0205, 0.8643], ["O", 0.7052, 0.39, 0.7036], ["O", 0.6439, 0.1544, 0.5806], ["O", 0.0528, 0.1482, 0.4127], ["Hf", 0.2683, 0.6337, 0.7547], ["O", 0.2275, 0.241, 0.66], ["O", 0.6725, 0.1791, 0.2879], ["Nb", 0.9422, 0.42, 0.4301], ["Hf", 0.1746, 0.2078, 0.4821], ["O", 0.5007, 0.5418, 0.7676], ["O", 0.5598, 0.9101, 0.2211], ["Hf", 0.7507, 0.5924, 0.6447], ["O", 0.1333, 0.6796, 0.5392], ["O", 0.7155, 0.2673, 0.4131], ["O", 0.8091, 0.8355, 0.4936], ["O", 0.0887, 0.6548, 0.7407], ["O", 0.1243, 0.5522, 0.4481], ["O", 0.9086, 0.6232, 0.8259], ["O", 0.6315, 0.7284, 0.5652], ["O", 0.6712, 0.4071, 0.7975], ["O", 0.5721, 0.3605, 0.3647], ["O", 0.4165, 0.2879, 0.748], ["O", 0.6913, 0.0375, 0.4818], ["Hf", 0.1741, 0.8684, 0.7208], ["O", 0.1846, 0.3915, 0.5177], ["Nb", 0.5504, 0.06, 0.444], ["O", 0.3773, 0.9174, 0.4709], ["Nb", 0.0146, 0.8068, 0.848], ["O", 0.4137, 0.6372, 0.4778], ["Nb", 0.2481, 0.5766, 0.5122], ["Hf", 0.3711, 0.4156, 0.7015], ["O", 0.1655, 0.7862, 0.8699], ["O", 0.2657, 0.9453, 0.6506], ["O", 0.8388, 0.4695, 0.4868], ["O", 0.3063, 0.0335, 0.7636], ["Nb", 0.6554, 0.7291, 0.3574], ["O", 0.9032, 0.3527, 0.7711], ["H", 0.7726, 0.4609, 0.2356], ["H", 0.7791, 0.6131, 0.2979], ["H", 0.6114, 0.8617, 0.2171], ["H", 0.0456, 0.018, 0.2496], ["H", 0.2433, 0.5498, 0.855], ["H", 0.8749, 0.8499, 0.9232], ["H", 0.6912, 0.644, 0.8863], ["H", 0.1759, 0.7033, 0.8599]]}, "structure_after_r2scan": {"lattice_angstrom": [[11.0, 0.0, 0.0], [-5.5, 9.526, 0.0], [0.0, 0.0, 25.185]], "sites_fractional": [["Mo", 0.2116, 0.7378, 0.0631], ["S", 0.8783, 0.4051, 0.0013], ["S", 0.8778, 0.404, 0.1254], ["Mo", 0.3778, 0.0702, 0.0632], ["S", 0.0445, 0.7381, 0.0014], ["S", 0.0455, 0.7375, 0.1258], ["Mo", 0.211, 0.237, 0.0633], ["S", 0.8784, 0.9057, 0.0032], ["S", 0.8776, 0.9049, 0.1257], ["Mo", 0.3776, 0.5702, 0.0628], ["S", 0.0446, 0.2378, 0.0013], ["S", 0.0449, 0.2382, 0.1256], ["Mo", 0.545, 0.9045, 0.0632], ["S", 0.211, 0.5708, 0.001], ["S", 0.2116, 0.571, 0.125], ["Mo", 0.5442, 0.4037, 0.0633], ["S", 0.2109, 0.07, 0.0015], ["S", 0.2124, 0.0714, 0.1255], ["Mo", 0.7106, 0.7366, 0.0636], ["S", 0.3774, 0.403, 0.001], ["S", 0.3776, 0.4039, 0.1252], ["Mo", 0.8779, 0.0728, 0.0636], ["S", 0.5451, 0.7374, 0.0011], ["S", 0.5435, 0.7365, 0.1247], ["Mo", 0.7112, 0.2379, 0.063], ["S", 0.3783, 0.9041, 0.0011], ["S", 0.3785, 0.9039, 0.1254], ["Mo", 0.8783, 0.5713, 0.0636], ["S", 0.544, 0.2372, 0.0011], ["S", 0.5443, 0.2371, 0.1253], ["Mo", 0.0456, 0.9044, 0.0641], ["S", 0.7114, 0.5704, 0.0018], ["S", 0.7109, 0.5701, 0.1256], ["Mo", 0.0448, 0.4044, 0.0633], ["S", 0.7114, 0.0714, 0.0011], ["S", 0.7112, 0.0725, 0.125], ["O", 0.4313, 0.1881, 0.6306], ["O", 0.8974, 0.5197, 0.6439], ["O", 0.5574, 0.4465, 0.5073], ["Nb", 0.986, 0.1946, 0.3466], ["O", 0.3324, 0.6348, 0.5808], ["O", 0.9346, 0.3482, 0.3544], ["O", 0.3366, 0.3191, 0.4336], ["Hf", 0.2128, 0.9657, 0.3018], ["O", 0.4561, 0.1971, 0.8413], ["O", 0.4574, 0.7493, 0.7843], ["O", 0.0123, 0.7546, 0.4583], ["Nb", 0.9283, 0.7218, 0.3927], ["O", 0.5825, 0.1148, 0.6871], ["O", 0.346, 0.0125, 0.5603], ["O", 0.8954, 0.3437, 0.5747], ["O", 0.2884, 0.2189, 0.5551], ["Hf", 0.459, 0.0029, 0.6247], ["Hf", 0.7553, 0.2949, 0.6402], ["O", 0.8032, 0.0681, 0.3747], ["Nb", 0.3579, 0.336, 0.3613], ["O", 0.0873, 0.8098, 0.3511], ["O", 0.9588, 0.0788, 0.7487], ["O", 0.8229, 0.6607, 0.7209], ["O", 0.7099, 0.8814, 0.7342], ["Hf", 0.1943, 0.8828, 0.5058], ["O", 0.8602, 0.7841, 0.8944], ["O", 0.7833, 0.7924, 0.6503], ["O", 0.0979, 0.9595, 0.2432], ["O", 0.9016, 0.2487, 0.6725], ["O", 0.6931, 0.6012, 0.4258], ["Nb", 0.8763, 0.8703, 0.718], ["O", 0.8084, 0.017, 0.5944], ["Hf", 0.8368, 0.9828, 0.4392], ["Hf", 0.4915, 0.6828, 0.626], ["O", 0.1943, 0.0364, 0.4701], ["Nb", 0.9811, 0.2551, 0.7361], ["O", 0.7764, 0.4678, 0.2731], ["O", 0.7848, 0.6769, 0.3218], ["O", 0.9776, 0.1139, 0.2866], ["O", 0.5212, 0.1985, 0.4798], ["Nb", 0.5439, 0.8994, 0.74], ["O", 0.6033, 0.8186, 0.3151], ["O", 0.6231, 0.7928, 0.423], ["Hf", 0.8211, 0.1517, 0.5412], ["O", 0.0077, 0.8594, 0.7768], ["O", 0.6745, 0.3991, 0.5935], ["O", 0.1753, 0.3917, 0.7402], ["Hf", 0.7287, 0.3292, 0.3315], ["O", 0.3055, 0.3175, 0.8348], ["Hf", 0.9216, 0.5414, 0.5587], ["O", 0.3548, 0.927, 0.2771], ["O", 0.9578, 0.0766, 0.5126], ["Hf", 0.8598, 0.8775, 0.5685], ["O", 0.1961, 0.3388, 0.3444], ["Nb", 0.2231, 0.0866, 0.6186], ["O", 0.3582, 0.588, 0.6901], ["Hf", 0.4929, 0.2633, 0.5518], ["O", 0.9179, 0.2607, 0.4697], ["O", 0.484, 0.5359, 0.3475], ["O", 0.8648, 0.8542, 0.3883], ["O", 0.5246, 0.8679, 0.6534], ["Hf", 0.8621, 0.5094, 0.7573], ["O", 0.0765, 0.9485, 0.572], ["O", 0.5946, 0.5507, 0.8766], ["Nb", 0.5095, 0.4279, 0.8206], ["O", 0.5832, 0.0504, 0.7834], ["O", 0.8517, 0.6742, 0.5769], ["Hf", 0.5451, 0.9633, 0.2922], ["O", 0.3017, 0.1575, 0.3307], ["O", 0.1928, 0.5721, 0.8292], ["O", 0.5085, 0.9935, 0.3753], ["Nb", 0.2763, 0.1334, 0.8204], ["Hf", 0.5493, 0.2071, 0.7543], ["O", 0.0503, 0.9465, 0.6807], ["Hf", 0.646, 0.3991, 0.4406], ["O", 0.8514, 0.5142, 0.3875], ["O", 0.5259, 0.5126, 0.6509], ["Hf", 0.6024, 0.6527, 0.4874], ["O", 0.3339, 0.824, 0.7237], ["O", 0.1375, 0.0077, 0.8644], ["O", 0.6968, 0.3744, 0.7044], ["O", 0.6328, 0.1404, 0.5808], ["O", 0.0425, 0.1323, 0.4135], ["Hf", 0.2586, 0.6217, 0.7538], ["O", 0.2197, 0.2292, 0.6599], ["O", 0.6672, 0.1665, 0.2884], ["Nb", 0.9334, 0.4055, 0.43], ["Hf", 0.1642, 0.1935, 0.4827], ["O", 0.4971, 0.5292, 0.7667], ["O", 0.5815, 0.9157, 0.2207], ["Hf", 0.7407, 0.5789, 0.6447], ["O", 0.1237, 0.6661, 0.5394], ["O", 0.7076, 0.2534, 0.4136], ["O", 0.8005, 0.8221, 0.4941], ["O", 0.0789, 0.6429, 0.7403], ["O", 0.1153, 0.5361, 0.449], ["O", 0.8976, 0.6125, 0.8261], ["O", 0.6225, 0.7136, 0.5657], ["O", 0.6615, 0.3942, 0.7977], ["O", 0.5639, 0.3449, 0.3654], ["O", 0.4055, 0.2731, 0.7485], ["O", 0.6808, 0.0231, 0.4823], ["Hf", 0.1649, 0.8568, 0.7219], ["O", 0.175, 0.3776, 0.5195], ["Nb", 0.5431, 0.0472, 0.4431], ["O", 0.3678, 0.9055, 0.4695], ["Nb", 0.0051, 0.7944, 0.8496], ["O", 0.4042, 0.6206, 0.4785], ["Nb", 0.2395, 0.5628, 0.513], ["Hf", 0.3624, 0.4025, 0.702], ["O", 0.1577, 0.7734, 0.8678], ["O", 0.2563, 0.935, 0.6518], ["O", 0.8308, 0.4563, 0.4869], ["O", 0.2971, 0.021, 0.7648], ["Nb", 0.6443, 0.713, 0.3581], ["O", 0.896, 0.3417, 0.7725], ["H", 0.7805, 0.4552, 0.2355], ["H", 0.7698, 0.5998, 0.2971], ["H", 0.6366, 0.8706, 0.2174], ["H", 0.0396, 0.0025, 0.2475], ["H", 0.2241, 0.5293, 0.8551], ["H", 0.8717, 0.8428, 0.9255], ["H", 0.6831, 0.6313, 0.8885], ["H", 0.1686, 0.6905, 0.8579]]}, "definitions": "The barrier for holes is the channel's valence edge less the insulator's, and that for electrons is the insulator's conduction edge less the channel's. By our own rule, the glass's valence edge passes over one filled level for every 20 anions, which in oxides usually puts it 0.2 to 0.7 eV under the highest, and with nitrogen can put it further. Its conduction edge passes over up to as many empty levels that are spread over fewer than ten atoms.", "run_times": ["r²SCAN and HSE06 on the channel in our DFT code, 2 runs (3 to 12 atoms): 8 to 30 s each on 16 vCPUs (AMD EPYC, Intel Xeon).", "melt, quench and vibrations of the glass with PET-MAD, 6 runs (96 atoms): 1,964 to 2,461 s each on 4 vCPUs (AMD EPYC).", "r²SCAN relaxation of the glass in our DFT code, 6 runs (96 atoms): 124 to 821 s each on 16 vCPUs (AMD EPYC).", "levels of the glass in our DFT code, once with HSE06 and twice with dielectric-dependent PBE0, 6 runs (96 atoms): 454 to 756 s each on 16 vCPUs (AMD EPYC, Intel Xeon).", "melt and quench of the film with PET-MAD, 16 runs (124 atoms): 992 to 2,353 s each on 4 vCPUs (AMD EPYC, Intel Xeon).", "relaxation of the sheet on the film with PET-MAD and D3, 16 runs (160 atoms): 532 to 794 s each on 4 vCPUs (AMD EPYC).", "r²SCAN+rVV10 relaxation of the stack in our DFT code, 16 runs (160 atoms): 77 to 261 s each on 16 vCPUs (AMD EPYC, Intel Xeon)."]}